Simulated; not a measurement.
{"formula": "Y", "space_group": "P6_3/mmc", "property": "the elastic constants, and the bulk, shear and Young's moduli", "method": {"name": "small strains, starting from the crystal as relaxed in revTPSS", "program": "VASP 6.6.1", "run_in": "revTPSS", "as_run": ["VASP strained the relaxed crystal, in revTPSS."], "in_general": "The cell is strained slightly along each independent direction, its atoms are relaxed, and the elastic constants are read from the stresses, in the ground state's own method and magnetic order. The moduli are Hill's means for a dense polycrystal at 0 K. They say how a perfect crystal gives at first, and nothing of when it yields or breaks. Our DFT code, VASP or ABINIT gives the forces and stresses, and our own scripts fit the constants to them. Outside our DFT code they also relax the atoms, and they correct VASP's stress for its cutoff."}, "notes": ["VASP strained the relaxed crystal, in revTPSS."], "structure": {"cell": {"a": 3.634, "c": 5.646}, "sites": [["Y", "2c", "1/3", "2/3", 0.25]], "relaxed_in": "revTPSS", "starting_structure": "a measured one from the Crystallography Open Database"}, "values": {"bulk_modulus_in_GPa": 42, "shear_modulus_in_GPa": 28, "Young's_modulus_in_GPa": 69}, "notes_on_the_results": {"notes": ["Elastic constants in GPa (atoms relaxed under strains of about 2%, x along a and y in the plane of a and b): C₁₁ = 80.8, C₁₂ = 25.8, C₁₃ = 20.8, C₃₃ = 84.3, C₄₄ = 26.6.", "A polycrystal, by Hill's mean: bulk modulus 42.3 GPa, shear modulus 28.0 GPa, Young's modulus 68.8 GPa, Poisson's ratio 0.23."]}, "run_times": {"this_calculation": ["The learned potential PET-OMat, finite-difference Hessian to precondition DFT's relaxation, 4 runs (2 atoms): 1 to 10 s each on 4 vCPUs (AMD EPYC), summing to 22 s.", "VASP, revTPSS relaxation in a fixed cell for the elastic constants, 2 runs (2 atoms, 7,935 k-points, 1 step): 2.2 min each on 16 vCPUs (AMD EPYC).", "VASP, revTPSS relaxation in a fixed cell for the elastic constants, 2 runs (2 atoms, 7,935 k-points, 3 steps): 10 to 12 min each on 32 vCPUs.", "Together these used 13 vCPU-hours."]}}